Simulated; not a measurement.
{"formula": "CaRhGa6", "space_group": "P4/mmm", "property": "plasma frequency and Fermi velocity", "method": {"name": "r²SCAN", "program": "The DFT code and BoltzTraP2 26.3.1", "known_error": "In our tests on 28 metals, its plasma frequencies missed the measured ones by 13% in the median and were mostly too high, most of all in the magnets Fe and FeSn, at 1.7 and 2.6 times the measured."}, "notes": ["BoltzTraP2 interpolated the bands from 354 irreducible k-points. The sums over the Fermi surface are at 300 K, without spin–orbit coupling. The plasma frequency is Drude's, unscreened. All electrons are taken to have one mean free path λ, which isn't calculated. Correlations that make electrons heavier are left out."], "structure": {"cell": {"a": 4.216, "c": 8.312}, "sites": [["Ca", "1a", 0, 0, 0], ["Rh", "1b", 0, 0, 0.5], ["Ga", "2h", 0.5, 0.5, 0.1456], ["Ga", "4i", 0, 0.5, 0.332]], "relaxed_in": "r²SCAN", "starting_structure": "a calculated one from the Open Quantum Materials Database"}, "values": {"plasma_frequency_eV": 5.66, "rms_fermi_velocity_1e5_m_per_s": 8.92, "resistivity_times_mean_free_path_1e-16_ohm_m2": 14.3, "lowest_plasma_frequency_eV": 4.7, "highest_plasma_frequency_eV": 6.08, "resistivity_times_mean_free_path_along_best_axis_1e-16_ohm_m2": 12.2, "resistivity_times_mean_free_path_along_worst_axis_1e-16_ohm_m2": 21.9}, "ground_state": {"method": "r²SCAN", "program": "dft", "energy_above_hull_meV_per_atom": 13, "magnetic_order": "none"}, "notes_on_the_results": {"notes": ["The plasma frequency is 6.08 eV in the ab plane and 4.70 along c, with a root mean square of 5.66. On their own k-mesh, these sums have 0.28 states per eV and atom at the Fermi level.", "The resistivity times λ is 12.2 × 10⁻¹⁶ Ω m² in the ab plane and 21.9 along c, with a harmonic mean of 14.3."]}, "run_times": {"this_property": ["r²SCAN single point with band energies, 2 runs (8 atoms, 294 k-points): 13 s (bands at 60 k-points) and 18 s (bands at 140 k-points) on 4 vCPUs (AMD EPYC).", "r²SCAN single point with band energies, 3 runs (8 atoms, 294 k-points): from 8 s (bands at 354 k-points) to 13 s (bands at 320 k-points) on 16 vCPUs (AMD EPYC), summing to 34 s.", "BoltzTraP2, band interpolation and Boltzmann transport, 3 runs (8 atoms, 4 bands): from 11 s (60 irreducible k-points) to 12 s (140 irreducible k-points) on 4 vCPUs (AMD EPYC), summing to 34 s.", "Together these used 13 vCPU-minutes."]}}